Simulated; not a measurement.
{"formula": "Hf6Al2N", "space_group": "Fm-3m", "property": "Raman spectrum", "method": {"name": "harmonic modes at Γ, from force constants by perturbation theory in r²SCAN", "program": "The DFT code, with our own scripts for the modes and their symmetries", "known_error": "In our tests on 8 metals, half of 23 measured Raman lines were met within 2.1%, but three were 13 to 15% off."}, "notes": ["Only a few kinds of bond are examined in naming a mode's motion, so it may also stretch others.", "The lines' areas aren't calculated.", "The k-points can move a metal's low modes far: in our tests a denser mesh raised one by half in one metal, and made a large imaginary one real in another.", "The values leave out spin–orbit coupling."], "caution": "Some of these results are doubtful; see the notes after them.", "structure": {"cell": {"a": 8.74}, "sites": [["Hf", "24e", 0.2551, 0, 0], ["Al", "8c", 0.25, 0.25, 0.25], ["N", "4a", 0, 0, 0]], "relaxed_in": "r²SCAN", "starting_structure": "a calculated one from the Alexandria database"}, "values": {"lines_allowed_by_symmetry": 4, "strongest_line_cm-1": null, "strongest_line_percent_of_area": null, "strongest_line_efficiency_1e-9_per_cm_per_sr": null, "total_efficiency_1e-9_per_cm_per_sr": null, "lines": [{"frequency_cm-1": 106, "symmetry": "Eg", "kinetic_energy_and_motion": "Hf 100%; stretches Hf–N antisymmetrically"}, {"frequency_cm-1": 109, "symmetry": "T2g", "kinetic_energy_and_motion": "Hf 99%; bends Hf₆N groups"}, {"frequency_cm-1": 201, "symmetry": "A1g", "kinetic_energy_and_motion": "Hf 100%; stretches Hf–N symmetrically"}, {"frequency_cm-1": 247, "symmetry": "T2g", "kinetic_energy_and_motion": "Al 99%"}], "optical_modes_by_where_symmetry_allows_them": {"Raman": "A1g + Eg + 2T2g", "infrared": "3T1u", "neither Raman nor infrared": "T1g + T2u"}}, "ground_state": {"method": "r²SCAN", "program": "dft", "energy_above_hull_meV_per_atom": 108, "magnetic_order": "none"}, "notes_on_the_results": {"notes": ["In r²SCAN the crystal has no gap, so any laser would be in resonance.", "A separate calculation of its harmonic spectrum, by frozen waves, found no imaginary mode at its own wavevectors."]}, "run_times": {"this_property": ["r²SCAN DFPT Γ-point phonons with their ground state (9 atoms, 8×8×8 k-mesh): 6.1 min on 16 vCPUs (Intel Xeon)."]}}